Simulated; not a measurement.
{"formula": "CoFeTa4O12", "space_group": "Cmmm", "property": "infrared spectrum", "method": {"name": "r²SCAN+U (U = 2.3 eV on Co and 2.5 eV on Fe), from the harmonic vibrations at Γ and the Born charges, with those charges from Berry phases, and with the electronic permittivity in PBEsol+U (U = 3.32 eV on Co and 3.5 eV on Fe)", "program": "dft", "known_error": "In our tests of r²SCAN on 200 measured infrared and Raman lines of 41 crystals, half of the frequencies were within 1.6% and nine in ten within 7%, soft ones worst, but no intensity was compared with a measurement; none of those tests was on a magnet."}, "notes": ["By symmetry, the optical modes are 8Ag + 4B1g + 6B2g + 6B3g, seen in Raman spectra alone; 9B1u + 8B2u + 8B3u, seen in infrared spectra alone; and 2Au, seen in neither.", "Only a few kinds of bond are examined in naming a mode's motion, so it may also stretch others.", "The magnetic order has less symmetry than the atoms, and the modes are averaged over its domains, so any splitting that it causes is left out.", "The lines are at their harmonic, transverse frequencies. Stability away from Γ wasn't calculated. Intensities are areas, averaged over directions and for a mole of the formula as it's written. A relative one has the largest as 100, and is null where symmetry forbids the line. Brackets give the direction of the field that is absorbed. Only the main shares of the kinetic energy are given.", "The values leave out spin–orbit coupling.", "The remaining notes are on the crystal's structure and ground state.", "In our tests on oxides, the gap in r²SCAN with a U missed measured ones by 0.5 eV on average, and was about as often too wide as too narrow.", "r²SCAN+U can choose the wrong magnetic order, or give one to a crystal that really has none."], "structure": {"cell": {"a": 6.718, "b": 6.745, "c": 9.182}, "sites": [["Co", "2a", 0, 0, 0], ["Fe", "2c", 0.5, 0, 0.5], ["Ta", "4k", 0, 0, 0.3302], ["Ta", "4l", 0, 0.5, 0.1685], ["O", "4h", 0.1889, 0, 0.5], ["O", "4i", 0, 0.3119, 0], ["O", "8n", 0, 0.2932, 0.32], ["O", "8o", 0.2046, 0, 0.1769]], "relaxed_in": "r²SCAN+U (U = 2.3 eV on Co and 2.5 eV on Fe)", "starting_structure": "a calculated one from the Materials Project"}, "values": {"infrared_active_lines": 25, "strongest_line_cm-1": 283, "its_intensity_km_per_mol": 7763, "total_intensity_km_per_mol": 27258, "highest_polar_longitudinal_frequency_cm-1": 873, "lines": [{"frequency_cm-1": 32, "symmetry": "B2g", "relative_intensity": null, "raman_active": true, "kinetic_energy": "Ta 99%"}, {"frequency_cm-1": 36, "symmetry": "B3g", "relative_intensity": null, "raman_active": true, "kinetic_energy": "Ta 99%"}, {"frequency_cm-1": 120, "symmetry": "B1u (∥ c)", "relative_intensity": 0, "raman_active": false, "kinetic_energy": "Ta 76%"}, {"frequency_cm-1": 124, "symmetry": "B3u (∥ a)", "relative_intensity": 1, "raman_active": false, "kinetic_energy": "Co 43%, Ta 33%, Fe 17%"}, {"frequency_cm-1": 130, "symmetry": "B1g", "relative_intensity": null, "raman_active": true, "kinetic_energy": "O 100%"}, {"frequency_cm-1": 130, "symmetry": "B2u (∥ b)", "relative_intensity": 0, "raman_active": false, "kinetic_energy": "Fe 41%, Ta 34%, Co 20%"}, {"frequency_cm-1": 167, "symmetry": "B2g", "relative_intensity": null, "raman_active": true, "kinetic_energy": "O 64%, Ta 36%"}, {"frequency_cm-1": 182, "symmetry": "B3g", "relative_intensity": null, "raman_active": true, "kinetic_energy": "Ta 68%, O 32%"}, {"frequency_cm-1": 189, "symmetry": "Au", "relative_intensity": null, "raman_active": false, "kinetic_energy": "O 100%"}, {"frequency_cm-1": 190, "symmetry": "B2u (∥ b)", "relative_intensity": 0, "raman_active": false, "kinetic_energy": "Co 55%, Fe 26%, Ta 17%"}, {"frequency_cm-1": 193, "symmetry": "B3u (∥ a)", "relative_intensity": 0, "raman_active": false, "kinetic_energy": "Fe 48%, Co 35%, Ta 16%"}, {"frequency_cm-1": 205, "symmetry": "B3u (∥ a)", "relative_intensity": 54, "raman_active": false, "kinetic_energy": "O 77%, Ta 21%"}, {"frequency_cm-1": 206, "symmetry": "Ag", "relative_intensity": null, "raman_active": true, "kinetic_energy": "Ta 86%"}, {"frequency_cm-1": 207, "symmetry": "B2g", "relative_intensity": null, "raman_active": true, "kinetic_energy": "Ta 58%, O 42%"}, {"frequency_cm-1": 221, "symmetry": "B1g", "relative_intensity": null, "raman_active": true, "kinetic_energy": "O 100%"}, {"frequency_cm-1": 224, "symmetry": "B2u (∥ b)", "relative_intensity": 52, "raman_active": false, "kinetic_energy": "O 69%, Ta 21%"}, {"frequency_cm-1": 227, "symmetry": "B1u (∥ c)", "relative_intensity": 2, "raman_active": false, "kinetic_energy": "Fe 76%, Ta 19%"}, {"frequency_cm-1": 236, "symmetry": "Ag", "relative_intensity": null, "raman_active": true, "kinetic_energy": "Ta 98%"}, {"frequency_cm-1": 239, "symmetry": "B3g", "relative_intensity": null, "raman_active": true, "kinetic_energy": "O 74%, Ta 26%"}, {"frequency_cm-1": 242, "symmetry": "B3u (∥ a)", "relative_intensity": 0, "raman_active": false, "kinetic_energy": "Ta 46%, Fe 27%"}, {"frequency_cm-1": 242, "symmetry": "B1u (∥ c)", "relative_intensity": 1, "raman_active": false, "kinetic_energy": "Co 78%, Ta 17%"}, {"frequency_cm-1": 242, "symmetry": "B2u (∥ b)", "relative_intensity": 2, "raman_active": false, "kinetic_energy": "Ta 44%, Fe 27%, O 20%"}, {"frequency_cm-1": 283, "symmetry": "B1u (∥ c)", "relative_intensity": 100, "raman_active": false, "kinetic_energy": "O 79%", "motion": "stretches Ta–O"}, {"frequency_cm-1": 301, "symmetry": "B3u (∥ a)", "relative_intensity": 0, "raman_active": false, "kinetic_energy": "O 100%"}, {"frequency_cm-1": 304, "symmetry": "B2u (∥ b)", "relative_intensity": 0, "raman_active": false, "kinetic_energy": "O 100%"}, {"frequency_cm-1": 311, "symmetry": "B1g", "relative_intensity": null, "raman_active": true, "kinetic_energy": "O 100%"}, {"frequency_cm-1": 389, "symmetry": "B2g", "relative_intensity": null, "raman_active": true, "kinetic_energy": "O 94%"}, {"frequency_cm-1": 405, "symmetry": "Au", "relative_intensity": null, "raman_active": false, "kinetic_energy": "O 100%"}, {"frequency_cm-1": 407, "symmetry": "B3g", "relative_intensity": null, "raman_active": true, "kinetic_energy": "O 94%", "motion": "stretches Fe–O"}, {"frequency_cm-1": 415, "symmetry": "B1u (∥ c)", "relative_intensity": 0, "raman_active": false, "kinetic_energy": "O 95%"}, {"frequency_cm-1": 425, "symmetry": "B3u (∥ a)", "relative_intensity": 3, "raman_active": false, "kinetic_energy": "O 93%"}, {"frequency_cm-1": 428, "symmetry": "B2u (∥ b)", "relative_intensity": 1, "raman_active": false, "kinetic_energy": "O 93%", "motion": "stretches Fe–O"}, {"frequency_cm-1": 429, "symmetry": "B1g", "relative_intensity": null, "raman_active": true, "kinetic_energy": "O 100%"}, {"frequency_cm-1": 444, "symmetry": "B2g", "relative_intensity": null, "raman_active": true, "kinetic_energy": "O 100%", "motion": "stretches Ta–O"}, {"frequency_cm-1": 451, "symmetry": "B3g", "relative_intensity": null, "raman_active": true, "kinetic_energy": "O 100%", "motion": "stretches Ta–O"}, {"frequency_cm-1": 461, "symmetry": "Ag", "relative_intensity": null, "raman_active": true, "kinetic_energy": "O 99%"}, {"frequency_cm-1": 492, "symmetry": "B3u (∥ a)", "relative_intensity": 31, "raman_active": false, "kinetic_energy": "O 93%", "motion": "stretches Ta–O and Fe–O"}, {"frequency_cm-1": 496, "symmetry": "B2u (∥ b)", "relative_intensity": 32, "raman_active": false, "kinetic_energy": "O 93%", "motion": "stretches Ta–O"}, {"frequency_cm-1": 516, "symmetry": "Ag", "relative_intensity": null, "raman_active": true, "kinetic_energy": "O 93%"}, {"frequency_cm-1": 540, "symmetry": "B1u (∥ c)", "relative_intensity": 8, "raman_active": false, "kinetic_energy": "O 100%", "motion": "stretches Ta–O"}, {"frequency_cm-1": 570, "symmetry": "B2u (∥ b)", "relative_intensity": 32, "raman_active": false, "kinetic_energy": "O 99%", "motion": "stretches Ta–O"}, {"frequency_cm-1": 572, "symmetry": "B3u (∥ a)", "relative_intensity": 30, "raman_active": false, "kinetic_energy": "O 99%", "motion": "stretches Ta–O"}, {"frequency_cm-1": 575, "symmetry": "B2g", "relative_intensity": null, "raman_active": true, "kinetic_energy": "O 100%", "motion": "stretches Ta–O"}, {"frequency_cm-1": 577, "symmetry": "B3g", "relative_intensity": null, "raman_active": true, "kinetic_energy": "O 100%", "motion": "stretches Ta–O"}, {"frequency_cm-1": 625, "symmetry": "B1u (∥ c)", "relative_intensity": 0, "raman_active": false, "kinetic_energy": "O 100%", "motion": "stretches Ta–O"}, {"frequency_cm-1": 637, "symmetry": "Ag", "relative_intensity": null, "raman_active": true, "kinetic_energy": "O 100%", "motion": "stretches Ta–O"}, {"frequency_cm-1": 670, "symmetry": "Ag", "relative_intensity": null, "raman_active": true, "kinetic_energy": "O 95%", "motion": "stretches Ta–O and Fe–O"}, {"frequency_cm-1": 671, "symmetry": "Ag", "relative_intensity": null, "raman_active": true, "kinetic_energy": "O 98%", "motion": "stretches Ta–O"}, {"frequency_cm-1": 688, "symmetry": "B1u (∥ c)", "relative_intensity": 0, "raman_active": false, "kinetic_energy": "O 95%", "motion": "stretches Ta–O"}, {"frequency_cm-1": 866, "symmetry": "B1u (∥ c)", "relative_intensity": 2, "raman_active": false, "kinetic_energy": "O 100%", "motion": "stretches Ta–O"}, {"frequency_cm-1": 889, "symmetry": "Ag", "relative_intensity": null, "raman_active": true, "kinetic_energy": "O 99%", "motion": "stretches Ta–O"}]}, "ground_state": {"method": "r²SCAN+U", "program": "dft", "energy_above_hull_meV_per_atom": 0, "magnetic_order": "antiferromagnetic"}, "notes_on_the_results": {"notes": ["HSE06 gave no electronic permittivity. The hybrid's run starts from a semilocal one with whole bands filled, and that did not reach self-consistency, as can happen where it has no gap. So PBEsol stood in for HSE06, with a U of 3.32 eV on Co and 3.5 eV on Fe. In our tests PBEsol+U's value was 8 to 34% above HSE06's in seven magnets, and 81% in one with a narrow gap, so it doesn't compare well with another crystal's in HSE06.", "The Born charges, as means over directions and each element's atoms, are 2.38 for Co, 2.37 for Fe, 7.36 for Ta and −2.85 for O. A line's dipole needn't follow from the mean Born charges, since their principal values run from 1.96 to 2.85 for Co, from 1.96 to 3.13 for Fe and from −5.33 to −1.24 for O."]}, "run_times": {"this_property": ["r²SCAN+U finite-difference Γ-point phonons with their ground state (36 atoms, 32 k-points, spin-polarised): 29 min on 16 vCPUs (Intel Xeon).", "r²SCAN+U single point with Berry-phase polarisation, 61 runs (36 atoms, 72 k-points, spin-polarised): 58 s to 4.4 min each on 16 vCPUs (Intel Xeon), summing to 2.0 h.", "HSE06 single point (36 atoms, 12 k-points, spin-polarised): 12 min on 16 vCPUs (Intel Xeon).", "HSE06 DFPT permittivity and Born charges with their ground state, with its SCF unconverged, 2 runs (36 atoms, 12 k-points, spin-polarised): 1.9 to 3.6 min each on 32 vCPUs (Intel Xeon).", "PBEsol+U single point, 2 runs (36 atoms, 24 k-points, spin-polarised): 45 to 56 s each on 4 vCPUs (AMD EPYC).", "PBEsol+U single point (36 atoms, 90 k-points, spin-polarised): 75 s on 16 vCPUs (Intel Xeon).", "PBEsol+U search for the lowest filling of the orbitals (36 atoms, 6 k-points, spin-polarised, light settings): 2.9 min on 4 vCPUs (AMD EPYC).", "PBEsol+U single point with band energies, 2 runs (36 atoms, 90 k-points, spin-polarised): 81 s (bands at 35 k-points) and 1.8 min (bands at 72 k-points) on 16 vCPUs (Intel Xeon).", "PBEsol+U DFPT permittivity and Born charges with their ground state (36 atoms, 32 k-points, further k-points of its own for the field's response, spin-polarised): 9.1 min on 16 vCPUs (Intel Xeon).", "Together these used 50 vCPU-hours."]}}